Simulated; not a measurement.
{"step": "CH3NH2* → CH2NH2* + H*", "face": "tetragonal MoSi₂(112)", "about": "Part of a network of reactions for the thermal atomic layer deposition of MoSi2 on itself. The slab was cut from the crystal at rev-vdW-DF2's lattice (a = 3.215, c = 7.867 Å), and is 8.3 Å thick, with its lowest 57% of atoms held and Si outermost. In rev-vdW-DF2 it had the lowest surface energy of 19 endings of 9 low-index faces that aren't polar, each in its smallest cell, at chemical potentials midway between those of the film's equilibria with its two neighbouring solids. In rev-vdW-DF2's tests of this slab with Cl, CO and an adatom, a finer k-mesh than the energies' moved an energy of adsorption by up to 0.02 eV (1.8%), a wider cell (where the site was the same) by 0.03 eV (2.3%), and more held layers by 0.09 eV (7.4%), where the percentages are of those energies' mean size. Its outer atoms shift off their symmetric places, in patterns that lie within 0.02 eV a cell of one another. The film is taken to be this form of the crystal, though it may grow in another, or be amorphous.", "method": "Plane-wave PAW DFT in our DFT code. rev-vdW-DF2 made the structures and vibrations, from starts that learned potentials proposed, and r²SCAN+rVV10, optB88-vdW and RPBE are single points on those structures. optB88-vdW is close kin to rev-vdW-DF2, so their agreement shows little, and RPBE has no dispersion, so it binds large fragments too weakly. A star marks what is adsorbed. Each fragment is alone in its cell on a clean face, where a film that grows is crowded and rough. Energies are electronic, with no zero-point energy unless they say so. The slab is Mo24Si60, with its lowest 48 atoms held, in a cell of 1.24 nm² by 25 Å, with a dipole correction. Its k-mesh is 2×2 shifted for structures and 3×3 for energies, which are extrapolated from a Gaussian smearing of 0.2 eV. Each energy had a search for lower electronic states. rev-vdW-DF2's also tested for a magnet, and the other methods have spin only where it found one. Wavenumbers are with the slab held still, so by the reduced mass the stretch of a bond to one of its atoms is too low, by up to about half where that atom is much the lighter. Reactants and products are each at their lowest found, and apart, from runs that aren't among those timed here. Free molecules and solids were relaxed in rev-vdW-DF2 too, in cells and meshes of their own, and each method has one cutoff for them and the slab. Atoms count as bonded within 1.22 times the sum of their covalent radii plus 0.1 Å, and hollows of different stacking aren't told apart.", "search": "The learned potential PET-MAD began 18 scans and 40 guesses with the bonds half made, and refined the lowest, which it also tried at 24 other places. Another learned potential climbed from 32 copies of the lowest tops. DFT tried 4 of the lowest paths, and a lower one may exist. Moves between sites and conformers are taken to be faster than the step. One calculator jumped between all these structures, which is the likely cause of any warning on its trajectory's energy.", "known_errors": ["Against 15 barriers of small molecules on Ru, Rh, Ir and NiAl, derived from measurements (three are those of functionals that match molecular beams, one of them RPBE), the mean absolute error was 0.41 eV (46% of the mean size) in rev-vdW-DF2, 0.50 (55%) in r²SCAN+rVV10, 0.35 (39%) in optB88-vdW and 0.16 (18%) in RPBE. On average rev-vdW-DF2 put the 7 from the gas 0.56 eV (77%) too low, the 5 splittings on the surface 0.29 eV (31%) too low and the 3 recombinations 0.28 eV (22%) too high. In rev-vdW-DF2, 29 differences between them of over 0.2 eV (0.87 on average) were 58% off, and 86% had the right sign. So rev-vdW-DF2 missed our pass mark (0.2 eV and 25%, with differences under 50% off and 85% right in sign). RPBE met it. Trends between faces are barely tested. No measured case had a halogen, a precursor or a large ligand, or was on Mo or a silicide.", "A random 162 steps were searched again on PET-MAD alone, about three times as hard and from another seed. In rev-vdW-DF2 its top was over 0.1 eV lower (about 14% of a typical barrier) in 24, and that much higher in 11. Only 10 of the lower ones were converged saddles that lead to the products, and those were at most 0.5 eV lower.", "As a test of the program alone, VASP made r²SCAN+rVV10 single points on the same structures for 1099 steps of smaller fragments without spin. Its barriers differed from our DFT code's by a mean 0.004 eV (0.6% of their mean size), and by at most 0.03."], "outcome": "The top is a saddle that was converged on DFT's forces, with a negative curvature along its mode. DFT relaxations from its two sides gave the structures before and after it. Those could stop at 0.05 eV/Å, so either may be a shelf and no true minimum.", "top_above_the_reactants_eV": {"rev-vdW-DF2": 1.69, "r²SCAN+rVV10": 1.91, "optB88-vdW": 1.67, "RPBE": 1.69, "range": "0.24 eV, 14% of their mean size (0.24 eV without RPBE)"}, "top_above_the_free_molecule_eV": {"rev-vdW-DF2": 0.43, "r²SCAN+rVV10": 0.5, "optB88-vdW": 0.42, "RPBE": 0.96, "range": "0.54 eV, 94% of their mean size (0.08 eV without RPBE)", "signs": "agree"}, "reaction_energy_eV": {"rev-vdW-DF2": 0.04, "r²SCAN+rVV10": 0.03, "optB88-vdW": 0.02, "RPBE": 0.12, "range": "0.10 eV, of values near zero (0.02 eV without RPBE)", "signs": "too near zero to tell"}, "rates": {"about": "By transition-state theory, at kT/h over the highest in free energy of the top and the two sides, with no tunnelling, diffusion or count of equivalent paths. Where two fragments meet, a constant is per site, and is to be multiplied by both coverages. The adsorbate's atoms vibrate harmonically on a rigid slab, with imaginary modes and those under 50 cm⁻¹ raised to that, which understates the entropy of what is loosely bound.", "°C": [200, 300, 400], "forward": {"rev-vdW-DF2_zero_point_change_to_the_top_eV": -0.21, "rev-vdW-DF2_prefactor_over_the_top_at_300_°C_per_s": "7.1e+12", "log10_rate_constant_per_s": {"rev-vdW-DF2": [-3.0, -0.2, 1.9], "r²SCAN+rVV10": [-5.3, -2.1, 0.2], "optB88-vdW": [-2.8, 0.0, 2.0], "RPBE": [-3.0, -0.1, 1.9], "range": [2.5, 2.1, 1.8], "range_without_RPBE": [2.5, 2.1, 1.8]}}, "backward": {"rev-vdW-DF2_zero_point_change_to_the_top_eV": -0.08, "rev-vdW-DF2_prefactor_over_the_top_at_300_°C_per_s": "7.5e+13", "log10_rate_constant_per_s": {"rev-vdW-DF2": [-2.9, 0.1, 2.2], "r²SCAN+rVV10": [-5.3, -1.9, 0.6], "optB88-vdW": [-2.9, 0.1, 2.2], "RPBE": [-2.1, 0.8, 2.8], "range": [3.2, 2.7, 2.2], "range_without_RPBE": [2.4, 2.0, 1.6]}}, "from_the_gas": {"about": "Of an ideal gas that is trapped at every collision, and then either leaves or takes this step, on 15 sites a nm².", "collisions_per_site_and_s_at_10_Pa": [14000.0, 13000.0, 12000.0], "log10_chance_per_collision": {"rev-vdW-DF2": [-7.3, -6.5, -5.9], "r²SCAN+rVV10": [-8.0, -7.1, -6.4], "optB88-vdW": [-7.1, -6.4, -5.8], "RPBE": [-12.8, -11.1, -9.8], "range": [5.7, 4.7, 4.0], "range_without_RPBE": [0.9, 0.7, 0.6]}}}, "in_rev-vdW-DF2": {"apart": {"CH3NH2*": "N to 1 Si", "CH2NH2*": "C to 1 Si; N to 1 Si", "H*": "H to 1 Si"}, "along_the_path": {"before": {"eV_against_the_top_on_the_structures_mesh": -0.77, "parting_C1–H3_Å": 1.13, "bonded": "no bond to the slab"}, "top": {"eV_against_the_top_on_the_structures_mesh": 0.0, "parting_C1–H3_Å": 2.46, "bonded": "H to 1 Si"}, "after": {"eV_against_the_top_on_the_structures_mesh": -0.04, "parting_C1–H3_Å": 3.57, "bonded": "H to 1 Si"}}, "at_the_top": {"bonds_to_the_slab_Å": {"H3–Si(s)": [1.54]}, "own_bonds_Å": {"C1–H2": 1.09, "C1–H4": 1.09, "C1–N5": 1.31, "N5–H6": 1.02, "N5–H7": 1.04}, "bader_charge_e": -0.14, "bader_charges_e": {"C1": 0.58, "H2": 0.09, "H3": -0.61, "H4": 0.1, "N5": -1.16, "H6": 0.43, "H7": 0.43}, "work_function_eV": {"clean": 4.58, "with_it": 3.73}, "largest_move_of_a_slab_atom_Å": 0.22, "wavenumbers_cm-1": "47i 65 86 125 185 277 495 584 652 831 845 898 1273 1330 1479 1590 1815 3067 3112 3202 3390", "structure_Å": "C1 0.00 0.00 3.01; H2 0.14 0.89 3.62; H3 1.99 0.44 1.65; H4 0.65 -0.87 3.12; N5 -0.98 -0.06 2.15; H6 -1.63 0.72 1.98; H7 -1.08 -0.88 1.52; Si(s) 2.19 0.43 0.13"}}, "notes": ["No barrier was sought between the gas and its adsorbed state."], "run_times": ["a search for a fragment's poses with the learned potential PET-MAD (91 atoms): 268 s on 16 vCPUs (AMD EPYC).", "a search for a step's saddles with the learned potential PET-MAD (91 atoms): 1,344 s on 16 vCPUs (AMD EPYC).", "rev-vdW-DF2 search for a saddle and its ends in our DFT code, with the learned potential PET-MAD choosing the steps, 2 runs (91 atoms): 720 to 1,205 s each on 16 vCPUs (AMD EPYC).", "rev-vdW-DF2 relaxation of a slab in our DFT code (84 atoms): 23 s on 16 vCPUs (AMD EPYC).", "rev-vdW-DF2 single point on a slab in our DFT code, with a search for lower electronic states, 3 runs (84 to 91 atoms): 16 to 658 s each on 16 vCPUs (AMD EPYC).", "r²SCAN+rVV10 single point on a slab in our DFT code, with a search for lower electronic states, 2 runs (84 to 91 atoms): 92 to 133 s each on 16 vCPUs (AMD EPYC).", "optB88-vdW single point on a slab in our DFT code, with a search for lower electronic states, 2 runs (84 to 91 atoms): 29 to 52 s each on 16 vCPUs (AMD EPYC).", "RPBE single point on a slab in our DFT code, with a search for lower electronic states, 2 runs (84 to 91 atoms): 41 to 53 s each on 16 vCPUs (AMD EPYC).", "searches for saddles and their ends with a learned potential, and not DFT (91 atoms): 35 s on one shared H100.", "rev-vdW-DF2 force constants of an adsorbate by finite differences in our DFT code, 2 runs (91 atoms): 342 to 426 s each on 16 vCPUs (AMD EPYC)."]}